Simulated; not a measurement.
{"formula": "VNi3", "space_group": "I4/mmm", "property": "relaxed structure and ground state", "method": {"name": "vdW-DF2", "program": "VASP 6.6.1", "in_general": "The crystal is relaxed with density functional theory in VASP, a plane-wave PAW code, using vdW-DF2, a nonlocal van der Waals functional, with spin. DFT starts from a learned potential's guess (PET-MAD or PET-OMat) where that lies near the starting structure, and from the starting structure too where the guess goes far. A few collinear magnetic orders are tried wherever a moment survives, and the relaxation keeps the starting symmetry unless such an order lowers it. All this is at 0 K, for perfectly ordered crystals, without zero-point energy, spin–orbit coupling or a Hubbard U. VASP gives the energies, forces and stresses, and our own optimiser moves the atoms and the cell, with the stress corrected for the finite cutoff."}, "structure": {"cell": {"a": 3.611, "c": 7.381}, "sites": [["V", "2a", 0, 0, 0], ["Ni", "2b", 0, 0, 0.5], ["Ni", "4d", 0, 0.5, 0.25]], "relaxed_in": "vdW-DF2", "starting_structure": "a measured one from the Crystallography Open Database", "before_relaxation": {"space_group": "I4/mmm", "cell": {"a": 3.54, "c": 7.22}, "sites": [["V", "2a", 0, 0, 0], ["Ni", "2b", 0, 0, 0.5], ["Ni", "4d", 0, 0.5, 0.25]]}}, "values": {"volume_Å3_per_atom": 12.03, "density_g_per_cm3": 7.84, "formation_energy_eV_per_atom": -0.225, "band_gap_eV": 0.0, "magnetic_order": "none"}, "measured": ["Measured at an unlisted temperature: a = 3.540 Å and c = 7.220 Å (High Temp. Alloys: Theory Des., Conf. Proc., page 115, 1984; COD 1537762). The relaxed volume is 6.4% larger."], "notes_on_the_results": {"notes": ["Relaxed VNi₃: space group I4/mmm, 4 atoms in the primitive cell, 12.03 Å³ per atom, 7.84 g/cm³", "Neighbours: V has 12 Ni (4 at 2.55 and 8 at 2.58 Å) [cuboctahedron]. Ni1 has 4 V at 2.55 Å and 8 Ni at 2.58 Å [cuboctahedron]. Ni2 has 8 Ni (4 at 2.55 and 4 at 2.58 Å) and 4 V at 2.58 Å [cuboctahedron]. The shortest V–V distance is 3.61 Å.", "Formation energy: −0.225 eV per atom, from bcc V (space group Im-3m) and ferromagnetic fcc Ni (space group Fm-3m).", "Magnetism: no moments. No lower state came from starting with parallel or opposed spins.", "Band gap (vdW-DF2): none, so it is a metal. The density of states at the Fermi level, averaged over about 0.1 eV, is 0.72 per eV per atom."]}, "run_times": {"this_calculation": ["VASP, vdW-DF2 single point, 9 runs (light settings): from 21 s (4 atoms, 432 k-points) to 5.3 min (8 atoms, 288 k-points, spin-polarised) on 16 vCPUs, summing to 15 min.", "The learned potential PET-OMat, finite-difference Hessian to precondition DFT's relaxation, 2 runs (4 atoms): 8 to 11 s each on 4 vCPUs (AMD EPYC).", "VASP, vdW-DF2 relaxation, 2 runs (4 atoms): 3.9 min (2,304 k-points, 3 steps) and 4.4 min (400 k-points, 7 steps) on 16 vCPUs (AMD EPYC).", "VASP, vdW-DF2 single point with band energies (4 atoms, 972 k-points, bands at 210 k-points): 1.7 min on 16 vCPUs (AMD EPYC).", "Together these used 6.7 vCPU-hours."]}}